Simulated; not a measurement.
{"reaction": "[Cu(H₂O)₆]²⁺ + e⁻ ⇌ [Cu(H₂O)₄]⁺ + 2 H₂O", "what": "Reduction of Cu(II) with only water's ligands, at a net charge of +2, to Cu(I), with no proton", "about": "An equilibrium in water at 25 °C and infinite dilution, of the sort that decides what wet etches, cleans and polishes dissolve and keep in solution. A complex here has one central atom, and is given in its lowest form found, with whatever number of bound waters that has. Ions and ligands are crossed to fill series, so many of these species would really precipitate, polymerise or react further, or form too slowly to be seen, and none of that is considered.", "series": ["Reduction of M(II) with only water's ligands, at a net charge of +2, to M(I), with no proton", "Reduction of Cu(II) with only water's ligands, at a net charge of q, to Cu(I), with no proton"], "method": {"solvent": "There are two models of the water, both inside a continuum. The fuller one gives each solute 12 explicit outer waters, beyond any that are bound to its centre. The other has no outer waters. The continuum has no hydrogen bonds, and hydrates small or highly charged ions too weakly, so without outer waters a reaction that neutralises charge is often too favourable by many powers of ten.", "structures": "The learned potential OrbMol-v2, with a cheap continuum and corrections from DFT, searched the number of bound waters, the donors, the protons' places, the shape and the conformation. The lowest forms were then relaxed in B3LYP-D4 by PySCF, in C-PCM water with SMD's radii, with def2-SVP on H to F, def2-TZVP on heavier atoms (less the main groups' f functions), and diffuse functions on N, chalcogens and halogens. They were ranked by their free energy in ωB97M-V, the main method, less 8 kJ/mol for each bound water, which is our estimate of its gain from outer waters. The lowest was given outer waters, as were any close second and any likely form with one or two more bound waters, which may last only among outer ones. The lowest of those was then taken, by that method and the potential's vibrations, or by DFT's own where those were in doubt. It's used in every method. The model with no outer waters uses the form from which that cluster was begun, which needn't be its own lowest. Except under its clusters, a species is described below as it is with no outer waters.", "outer_waters": "The learned potential searched about 250 arrangements of the outer waters on that form, and B3LYP-D4 relaxed the whole of the likeliest cluster in which the solute keeps its protons and ligands. Its vibrations are from one-sided differences of DFT's forces, less the potential's estimate of their anharmonic error. A solute X has the chemical potential of X(H₂O)₁₂, less that of (H₂O)₁₂ at a twelfth of the liquid's concentration. One minimum so stands for the liquid's many arrangements. Bound waters may come off as it relaxes, which leaves more than 12 outer ones, and those further ones are subtracted at water's own chemical potential. The solute's conformation isn't searched again among the waters, so it may keep an inner hydrogen bond that they would really open. A free ligand, or an ion with only water's ligands, usually has the mean of two or three independent searches. Any CCSD(T) value with outer waters is ωB97M-V's, plus what CCSD(T) changes in the reaction without them, in which each proton is for this counted as H₃O⁺ less H₂O. There is none if a species has another form among the waters.", "free_energies": "All methods share the terms for nuclear motion: a rigid rotor with B3LYP-D4's unscaled harmonic vibrations, from differences of its forces, with Grimme's free-rotor entropy for modes under about 100 cm⁻¹. Small imaginary wavenumbers, which waters' nearly free turns often give, count as real. The terms include the spin's multiplicity and the symmetry number, which for a complex and its clusters is that of its donors on the nearest ideal polyhedron, halved if it's chiral and its ligand isn't. A linear complex has the whole molecule's, if that is larger. Other forms, conformers and orbital degeneracy aren't counted. Solutes are at 1 mol/L, and water is the pure liquid.", "energies": "Final energies are single points by PySCF, in the def2-TZVPD basis with density fitting, in SMD's continuum of water at 25 °C, with SMD18's radii for Br and I and at least 2 Å for each metal. Elements past Kr have def2's scalar-relativistic core potentials, and there is no other relativity, no spin–orbit coupling and no counterpoise correction. The second continuum is C-PCM, with 1.2 times the van der Waals radii (1.32 Å for H, and at least 2.4 Å for metals) and no surface tensions. The values in a vacuum are on the same structures. There most ions with two or more negative charges don't bind their last electrons, which only the basis holds in. Open shells are unrestricted. Several fillings of the centre's open shell were tried where its levels lie close.", "water": "With outer waters, a water molecule's chemical potential is the step from (H₂O)₁₂ to (H₂O)₁₃, by the means of about 16 searches of each. Without them, it's that of one molecule in the continuum, at 55.34 mol/L.", "protons": "With outer waters, the proton's chemical potential is calculated, as the step from (H₂O)₁₂ to H⁺(H₂O)₁₂. Without them it isn't calculated: its hydration free energy is −1112.5 kJ/mol, which Tissandier and colleagues derived from measurements (as given by Kelly, Cramer and Truhlar, J. Phys. Chem. B 111, 408).", "electrons": "The electron is at the standard hydrogen electrode, with H₂ gas at 1 bar calculated in the same method.", "properties": "Charges, spins and Wiberg's bond orders are of ωB97M-V's orbitals in SMD, in intrinsic atomic orbitals that are built on the free atoms' Hartree–Fock orbitals. The frontier levels are that calculation's too, where the lowest empty one is often a diffuse state, and the dipole is about the centre of mass.", "tests": "Of 464 species that were searched again with twice the starts, 13 came out over 14 kJ/mol lower with outer waters, which is 2.5 powers of ten in a constant, and 13 as much higher. The largest fall was 25 kJ/mol. Of 925 searches of outer waters on ions that had several, 1 ended over 25 kJ/mol above their middle one, or the lower of two. Such a stray is left out, but wouldn't be noticed in a complex with a ligand, which nearly always has only one. In 189 reactions with no outer waters, ωB97M-V/def2-QZVPPD was 2.9 kJ/mol from the main method on average (4.2% of their free energies' mean size). In 189 reactions with no outer waters, ωB97M-V by Psi4 was 0.9 kJ/mol from the main method on average (1.3% of their free energies' mean size).", "runs": "The runs below include those on rival forms, whose warnings needn't apply to the forms that are used."}, "results": [{"model": "with 12 outer waters", "equation": "[Cu(H₂O)₆]²⁺ + e⁻ ⇌ [Cu(H₂O)₄]⁺ + 2 H₂O", "known_error": "Against 76 potentials that were measured, or follow from measured constants, ωB97M-V's values with 12 outer waters were 0.20 V off on average (34% of their mean size), with a mean error of +0.12. The other methods' average misses were: PBE0-D3(BJ) 0.19, r²SCAN-D4 0.31, CCSD(T) 0.08 (on 12). Between like-charged cases that differ only in the ion or the ligand, the 104 changes were off by 35% of their measured mean size, and 96% of the 83 of 0.2 V or more had the right sign. Within one oxidation state, the 46 changes were off by 14% of their measured mean size, and 100% of the 35 of 0.2 V or more had the right sign. The check of ωB97M-V, whose marks were 0.3 V, 50% and 85%, was passed. For the 13 with this case's charges, the mean error was +0.08, with a standard deviation of 0.17. For the 12 with this ion, the mean error was −0.09, with a standard deviation of 0.09. For the 47 with only water's ligands, the mean error was +0.14, with a standard deviation of 0.27.", "scatter": "Independent searches of one solute's outer waters scatter by about 6 kJ/mol, which here is a standard deviation of about 0.05 in the value.", "standard potential against the hydrogen electrode, in V": {"ωB97M-V": 0.24, "PBE0-D3(BJ)": 0.37, "r²SCAN-D4": 0.07}, "agreement": "The 3 methods agree in sign, and span 0.30, or 125% of ωB97M-V's value. They share the structures and the model of the water, whose errors aren't in that spread."}, {"model": "with no outer waters", "equation": "[Cu(H₂O)₆]²⁺ + e⁻ ⇌ [Cu(H₂O)₄]⁺ + 2 H₂O", "known_error": "Against 76 potentials that were measured, or follow from measured constants, ωB97M-V's values with no outer waters were 0.47 V off on average (83% of their mean size), with a mean error of +0.43. The other methods' average misses were: PBE0-D3(BJ) 0.36, r²SCAN-D4 0.27, LC-ωPBE-D3(BJ) 0.44, CCSD(T) 0.29 (on 12). Between like-charged cases that differ only in the ion or the ligand, the 104 changes were off by 29% of their measured mean size, and 99% of the 83 of 0.2 V or more had the right sign. Within one oxidation state, the 46 changes were off by 18% of their measured mean size, and 100% of the 35 of 0.2 V or more had the right sign. The check of ωB97M-V, whose marks were 0.3 V, 50% and 85%, was missed. For the 13 with this case's charges, the mean error was +0.54, with a standard deviation of 0.17. For the 12 with this ion, the mean error was +0.38, with a standard deviation of 0.18. For the 47 with only water's ligands, the mean error was +0.43, with a standard deviation of 0.37.", "standard potential against the hydrogen electrode, in V": {"ωB97M-V": 0.74, "PBE0-D3(BJ)": 0.55, "r²SCAN-D4": 0.31, "LC-ωPBE-D3(BJ)": 0.81}, "agreement": "The 4 methods agree in sign, and span 0.50, or 68% of ωB97M-V's value. They share the structures and the model of the water, whose errors aren't in that spread.", "in_another_continuum": {"ωB97M-V in C-PCM": 0.94}}], "free_energy's_parts_kJ_per_mol, with H₂ as the reductant": {"ωB97M-V energy in a vacuum": 559.5, "ωB97M-V SMD solvation": 573.0, "the protons' cited hydration": -1112.5, "B3LYP-D4 nuclear motion, with spin and symmetry": -91.4, "total with no outer waters": -71.4, "ωB97M-V change to the model with outer waters": 48.7, "total with 12 outer waters": -22.8}, "species": [{"species": "[Cu(H₂O)₆]²⁺", "spin": "doublet", "spins_tried": ["doublet"], "ωB97M-V_⟨S²⟩": 0.751, "coordination_number": 6, "shape": "octahedral", "bonds_to_the_centre": [{"donor": "H₂O", "B3LYP-D4_lengths_Å": [2.022, 2.025, 2.027, 2.028, 2.302, 2.309], "ωB97M-V_bond_orders": [0.18, 0.18, 0.18, 0.18, 0.07, 0.07]}], "ωB97M-V_charges_e": {"Cu": 1.49, "H₂O, on average": 0.09}, "ωB97M-V_spin_on_the_centre": 0.81, "most_positive_proton": {"on": "O", "ωB97M-V_charge_e": 0.442, "B3LYP-D4_bond_length_Å": 0.973}, "ωB97M-V_levels_eV": {"highest filled": -11.1, "lowest empty": -1.126}, "ωB97M-V_dipole_D": 3.8, "ωB97M-V_SMD_solvation_energy_kJ_per_mol": -919.8, "B3LYP-D4_zero_point_energy_kJ_per_mol": 385.2, "B3LYP-D4_symmetric_stretch_of_the_bonds_to_the_centre_cm⁻¹": 373, "symmetry_number": 24, "searched": {"relaxations by the learned potential": 264, "constitutions ranked by DFT": 8, "forms that DFT began to relax": 6}, "other_forms": [{"form": "[Cu(H₂O)₅]²⁺", "spin": "doublet", "shape": "square pyramidal", "donors": {"H₂O": 5}, "free_energy_above_it_with_no_outer_waters_kJ_per_mol": {"ωB97M-V": 5.5, "PBE0-D3(BJ)": 2.9, "r²SCAN-D4": 5.8, "LC-ωPBE-D3(BJ)": -0.2}}, {"form": "[Cu(H₂O)₄]²⁺", "spin": "doublet", "shape": "square planar", "donors": {"H₂O": 4}, "free_energy_above_it_with_no_outer_waters_kJ_per_mol": {"ωB97M-V": 33.1, "PBE0-D3(BJ)": 29.0, "r²SCAN-D4": 35.6, "LC-ωPBE-D3(BJ)": 23.6}}], "B3LYP-D4_harmonic_wavenumbers_cm⁻¹": "23i 51 75 76 89 93 99 109 116 127 140 146 168 176 179 189 199 218 305 309 373 390 392 405 415 497 503 518 525 637 658 678 700 1572 1575 1575 1578 1580 1582 3730 3732 3734 3736 3763 3763 3804 3805 3805 3809 3840 3841", "B3LYP-D4_atoms_Å": "Cu 0.000 0.000 0.000; O 0.685 1.268 1.423; O 2.115 -0.189 -0.890; O -0.692 -1.271 -1.412; O -0.298 1.597 -1.212; O 0.341 -1.538 1.278; O -2.110 0.199 0.915; H 1.148 2.044 1.064; H -1.235 1.751 -1.424; H -0.480 -1.940 1.610; H -2.271 1.051 1.351; H 2.272 -1.020 -1.365; H -1.284 -0.848 -2.057; H -1.193 -2.022 -1.050; H 1.310 0.848 2.039; H 2.835 -0.133 -0.242; H -2.848 0.096 0.293; H 0.154 1.518 -2.070; H 0.851 -2.267 0.887", "its_clusters_with_outer_waters": [{"hydrogen_bonds_given_to_the_outer_waters": 12, "hydrogen_bonds_taken_from_them": 5, "ωB97M-V_charge_on_them_e": 0.58, "B3LYP-D4_bonds_to_the_centre_Å": {"H₂O": [2.018, 2.023, 2.03, 2.035, 2.403, 2.435]}, "ωB97M-V_chemical_potential_less_that_with_no_outer_waters_kJ_per_mol": -25.5}, {"hydrogen_bonds_given_to_the_outer_waters": 12, "hydrogen_bonds_taken_from_them": 4, "ωB97M-V_charge_on_them_e": 0.6, "B3LYP-D4_bonds_to_the_centre_Å": {"H₂O": [1.963, 1.994, 2.066, 2.082, 2.33, 2.508]}, "ωB97M-V_chemical_potential_less_that_with_no_outer_waters_kJ_per_mol": -27.8}, {"hydrogen_bonds_given_to_the_outer_waters": 12, "hydrogen_bonds_taken_from_them": 4, "ωB97M-V_charge_on_them_e": 0.62, "B3LYP-D4_bonds_to_the_centre_Å": {"H₂O": [2.004, 2.019, 2.022, 2.033, 2.425, 2.428]}, "ωB97M-V_chemical_potential_less_that_with_no_outer_waters_kJ_per_mol": -25.9}], "the_first_cluster's_B3LYP-D4_atoms_Å": "Cu 0.000 0.000 0.000; O 0.526 1.273 1.491; O 2.285 -0.179 -0.722; O -0.543 -1.228 -1.530; O -0.313 1.638 -1.146; O 0.258 -1.586 1.221; O -2.322 0.202 0.705; H 1.252 1.906 1.218; H -0.896 1.423 -1.912; H -0.615 -1.926 1.547; H -2.385 1.088 1.126; H 2.403 -1.016 -1.213; H -0.977 -0.690 -2.239; H -1.236 -1.889 -1.252; H 0.917 0.765 2.251; H 2.928 -0.164 0.022; H -2.971 0.167 -0.030; H 0.542 1.969 -1.524; H 0.737 -2.371 0.823; O 2.217 2.247 -1.849; H 2.416 1.304 -1.616; H 2.590 2.411 -2.728; O 3.808 0.430 1.506; H 4.775 0.424 1.566; H 3.548 1.368 1.342; O -2.575 -2.819 -0.803; H -2.650 -3.741 -1.092; H -2.570 -2.830 0.183; O 1.815 -2.492 -2.186; H 0.909 -2.108 -2.177; H 1.980 -2.809 -3.087; O 1.788 -0.374 3.248; H 1.338 -1.044 2.694; H 2.624 -0.187 2.765; O -3.911 -0.485 -1.484; H -3.626 -1.416 -1.331; H -4.877 -0.501 -1.549; O 2.596 2.804 0.831; H 2.585 2.862 -0.149; H 2.656 3.725 1.182; O -2.289 -2.200 1.838; H -2.705 -2.390 2.692; H -2.482 -1.252 1.615; O 1.516 -3.705 0.231; H 2.366 -3.844 0.676; H 1.744 -3.416 -0.685; O -1.879 2.549 2.076; H -1.946 3.377 1.577; H -0.957 2.239 1.933; O 2.731 5.307 1.938; H 2.022 5.904 1.651; H 3.550 5.788 1.740; O -1.941 0.538 -3.027; H -2.068 0.623 -3.983; H -2.802 0.248 -2.637"}, {"species": "[Cu(H₂O)₄]⁺", "spin": "singlet", "coordination_number": 4, "shape": "tetrahedral", "bonds_to_the_centre": [{"donor": "H₂O", "B3LYP-D4_lengths_Å": [2.13, 2.135, 2.158, 2.171], "ωB97M-V_bond_orders": [0.12, 0.11, 0.1, 0.1]}], "ωB97M-V_charges_e": {"Cu": 0.76, "H₂O, on average": 0.06}, "most_positive_proton": {"on": "O", "ωB97M-V_charge_e": 0.43, "B3LYP-D4_bond_length_Å": 0.97}, "ωB97M-V_levels_eV": {"highest filled": -8.526, "lowest empty": 0.333}, "ωB97M-V_dipole_D": 4.19, "ωB97M-V_SMD_solvation_energy_kJ_per_mol": -285.2, "B3LYP-D4_zero_point_energy_kJ_per_mol": 247.7, "B3LYP-D4_symmetric_stretch_of_the_bonds_to_the_centre_cm⁻¹": 277, "symmetry_number": 12, "searched": {"relaxations by the learned potential": 264, "constitutions ranked by DFT": 9, "forms that DFT began to relax": 6}, "other_forms": [{"form": "[Cu(H₂O)₃]⁺", "spin": "singlet", "shape": "T-shaped", "donors": {"H₂O": 3}, "free_energy_above_it_with_no_outer_waters_kJ_per_mol": {"ωB97M-V": -3.2, "PBE0-D3(BJ)": -3.8, "r²SCAN-D4": -4.4, "LC-ωPBE-D3(BJ)": -6.5}}, {"form": "[Cu(H₂O)₂]⁺", "spin": "singlet", "shape": "linear", "donors": {"H₂O": 2}, "free_energy_above_it_with_no_outer_waters_kJ_per_mol": {"ωB97M-V": -0.9, "PBE0-D3(BJ)": -2.3, "r²SCAN-D4": 0.8, "LC-ωPBE-D3(BJ)": -6.2}}], "B3LYP-D4_harmonic_wavenumbers_cm⁻¹": "18i 22 30 32 36 42 56 61 69 231 242 257 277 355 359 372 376 453 454 480 490 1576 1577 1582 1584 3758 3762 3763 3764 3830 3834 3836 3836", "B3LYP-D4_atoms_Å": "Cu 0.000 0.000 0.000; O -1.035 -0.252 1.877; O -1.102 1.584 -0.995; O 1.957 0.747 0.411; O -0.108 -1.742 -1.220; H 2.644 0.379 -0.167; H -1.988 -0.083 1.807; H -1.419 1.326 -1.876; H 0.751 -2.166 -1.375; H -0.970 -1.152 2.235; H -0.565 2.377 -1.151; H 2.263 0.556 1.312; H -0.661 -2.442 -0.836", "forms_compared_with_outer_waters": {"about": "Each is from its own search, and as DFT left it. Their free energies are by ωB97M-V and the learned potential's vibrations, and are unsure by about 10 kJ/mol. ", "forms": [{"form": "[Cu(H₂O)₄]⁺", "spin": "singlet", "shape": "tetrahedral", "donors": {"H₂O": 4}, "free_energy_kJ_per_mol": 0}, {"form": "[Cu(H₂O)₃]⁺", "spin": "singlet", "shape": "trigonal planar", "donors": {"H₂O": 3}, "free_energy_kJ_per_mol": 6}]}, "its_clusters_with_outer_waters": [{"hydrogen_bonds_given_to_the_outer_waters": 8, "hydrogen_bonds_taken_from_them": 4, "ωB97M-V_charge_on_them_e": 0.31, "B3LYP-D4_bonds_to_the_centre_Å": {"H₂O": [2.062, 2.175, 2.176, 2.201]}, "ωB97M-V_chemical_potential_less_that_with_no_outer_waters_kJ_per_mol": -1.8}, {"hydrogen_bonds_given_to_the_outer_waters": 8, "hydrogen_bonds_taken_from_them": 4, "ωB97M-V_charge_on_them_e": 0.32, "B3LYP-D4_bonds_to_the_centre_Å": {"H₂O": [2.064, 2.183, 2.183, 2.208]}, "ωB97M-V_chemical_potential_less_that_with_no_outer_waters_kJ_per_mol": -3.8}], "the_first_cluster's_B3LYP-D4_atoms_Å": "Cu 0.000 0.000 0.000; O -1.243 -0.816 1.587; O -0.561 1.588 -1.189; O 1.847 0.401 1.077; O 0.334 -1.985 -0.891; H 2.580 -0.033 0.571; H -2.010 -0.220 1.796; H -0.926 1.271 -2.058; H 1.160 -2.383 -0.510; H -1.613 -1.654 1.233; H 0.247 2.119 -1.410; H 1.729 -0.101 1.919; H -0.414 -2.536 -0.573; O -1.466 0.559 -3.505; H -0.729 -0.091 -3.618; H -1.395 1.161 -4.262; O 0.920 -0.930 3.281; H 0.073 -0.993 2.778; H 1.194 -1.846 3.436; O 2.811 0.489 -2.815; H 2.424 1.334 -2.498; H 2.047 -0.072 -3.079; O -3.188 0.979 2.108; H -4.077 0.683 1.861; H -2.965 1.700 1.464; O -1.884 -3.195 0.277; H -1.788 -4.045 0.736; H -2.699 -3.278 -0.243; O 1.777 2.849 -1.705; H 1.807 3.703 -2.161; H 2.236 2.979 -0.837; O 3.858 -0.528 -0.515; H 4.531 0.132 -0.227; H 3.505 -0.186 -1.378; O -2.367 2.919 0.377; H -1.733 2.476 -0.241; H -3.056 3.295 -0.193; O 2.981 2.827 0.744; H 2.797 3.508 1.408; H 2.503 2.010 1.041; O 5.437 1.605 0.294; H 4.647 2.142 0.537; H 5.926 1.485 1.122; O 2.689 -2.930 0.079; H 3.225 -2.115 -0.063; H 2.664 -3.050 1.040; O 0.641 -1.167 -3.430; H 0.767 -1.895 -4.058; H 0.507 -1.588 -2.540"}], "run_times": ["a search by a learned potential (OrbMol-v2, with a cheap continuum), with single points by B3LYP-D4 in C-PCM water in PySCF, 3 runs (3 to 19 atoms): 18 to 197 s each on 8 vCPUs (AMD EPYC).", "relaxation of the likeliest forms by B3LYP-D4 in C-PCM water, in PySCF (19 atoms): 597 s on 8 vCPUs (AMD EPYC).", "a search by a learned potential (OrbMol-v2, with a cheap continuum), with single points and forces by B3LYP-D4 in C-PCM water in PySCF, 2 runs (13 to 19 atoms): 83 to 230 s each on 8 vCPUs (AMD EPYC).", "relaxation of the likeliest forms by B3LYP-D4 in C-PCM water, in PySCF, 2 runs (3 to 13 atoms): 17 to 305 s each on 4 vCPUs (AMD EPYC).", "vibrations by B3LYP-D4 in C-PCM water, in PySCF, 5 runs (2 to 13 atoms): 5 to 208 s each on 4 vCPUs (AMD EPYC).", "def2-TZVPD single points in PySCF, in four functionals in SMD water, and in ωB97M-V also in C-PCM and a vacuum, 9 runs (2 to 19 atoms): 5 to 409 s each on 4 vCPUs (AMD EPYC).", "vibrations by B3LYP-D4 in C-PCM water, in PySCF, 3 runs (13 to 19 atoms): 98 to 415 s each on 16 vCPUs (AMD EPYC, Intel Xeon).", "a search of outer waters by a learned potential (OrbMol-v2, with a cheap continuum), 7 runs (46 to 55 atoms): 643 to 1,164 s each on 32 vCPUs (AMD EPYC).", "relaxation with outer waters by B3LYP-D4 in C-PCM water, in PySCF, 7 runs (46 to 55 atoms): 387 to 1,263 s each on 16 vCPUs (AMD EPYC, Intel Xeon).", "vibrations with outer waters by B3LYP-D4 in C-PCM water, in PySCF, 13 runs (49 to 55 atoms): 1,102 to 2,006 s each on 32 vCPUs (AMD EPYC, Intel Xeon).", "def2-TZVPD single points in PySCF, in three functionals in SMD water, 7 runs (46 to 55 atoms): 637 to 1,498 s each on 16 vCPUs (AMD EPYC).", "relaxation by B3LYP-D4 in C-PCM water, in PySCF (2 atoms): 17 s on 4 vCPUs (AMD EPYC)."]}